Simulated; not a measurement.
{"formula": "HoRh3C", "space_group": "Pm-3m", "property": "electric field gradients and quadrupole couplings", "method": {"name": "r²SCAN", "program": "our DFT code", "known_error": "In our tests on 74 crystals, 83 quadrupole couplings of various elements lay typically 10% from the measured ones, and within 25% four times in five, though small ones can be far off."}, "notes": ["Vzz at other sites: Ho 0 by symmetry, C 0 by symmetry.", "In our tests on five metals of lanthanides with 4f in the core, each relaxed in both codes, our DFT code's and VASP's gradients at atoms other than the lanthanide and Pt differed by up to a quarter, and small ones and their asymmetries by more.", "The remaining notes are on the crystal's structure and ground state.", "Ho is calculated as trivalent, with its 4f electrons held in the core, so their moment and levels are left out. Its PAW file is pslibrary's, regenerated with an added f projector that was set by agreement with VASP."], "caution": "Some of these results are doubtful; see the notes after them.", "structure": {"cell": {"a": 4.136}, "sites": [["Ho", "1a", 0, 0, 0], ["Rh", "3c", 0, 0.5, 0.5], ["C", "1b", 0.5, 0.5, 0.5]], "relaxed_in": "r²SCAN", "starting_structure": "a calculated one from the Materials Project"}, "values": {"sites": null}, "ground_state": {"method": "r²SCAN", "program": "our DFT code", "energy_above_hull_meV_per_atom": 20, "magnetic_order_without_4f_moments": "none"}, "notes_on_the_results": {"notes": ["The gradients are for atoms at rest. Vzz is the tensor's principal value of largest size, in 10²¹ V/m², and η its asymmetry. None is given as a value, since a gradient at Rh didn't settle.", "The gradient at Rh didn't settle, since its Vzz of about +0.44 changes by 0.15 on a coarser mesh of k-points.", "At another element's site that isn't called unsure, a coarser mesh of k-points may change the gradient by up to a quarter, or by 0.04 × 10²¹ V/m² where it is small."]}, "run_times": {"this_property": ["Our DFT code, r²SCAN single point with electric field gradients, 2 runs (5 atoms): 8 s (2,916 k-points) and 12 s (5,488 k-points) on 4 vCPUs (AMD EPYC)."]}}